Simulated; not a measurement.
{"formula": "KBr2F8", "space_group": "C2/m", "property": "effective masses", "method": {"name": "r²SCAN+rVV10 without spin–orbit coupling or phonons, as the bare bands' conductivity masses, averaged over each edge's carriers at 300 K", "program": "The DFT code and BoltzTraP2 26.3.1", "known_error": "We have no test on magnets or on bands as narrow as its electrons', whose masses depend strongly on the functional, and whose real carriers often hop as small polarons."}, "notes": ["The layers lie in the ab plane.", "A carrier's mass is the harmonic mean over directions.", "The distance to the next band is the least at one k-point, among the states within 0.1 eV of the edge.", "The moments are held in their order, which a real crystal may have lost at 300 K. Another order, even of nearly the same energy, can halve or double a heavy mass.", "The remaining notes are on the crystal's structure and ground state.", "r²SCAN+rVV10 can choose the wrong magnetic order, or give one to a crystal that really has none."], "caution": "Some of these results are doubtful; see the notes after them.", "structure": {"cell": {"a": 8.178, "b": 8.044, "c": 6.475, "beta": 117.98}, "sites": [["K", "2a", 0, 0, 0], ["Br", "4i", 0.3965, 0, 0.7261], ["F", "4i", 0.1758, 0, 0.74], ["F", "4i", 0.3682, 0, 0.2586], ["F", "8j", 0.098, 0.2688, 0.2615]], "relaxed_in": "r²SCAN+rVV10", "starting_structure": "a calculated one from the Alexandria database"}, "values": {"electron_mass_mₑ": 5.5, "electron_masses_by_direction_mₑ": {"at 2° from c": 2.0, "at 2° from the normal to the bc plane": 36, "along b": 38}, "electron_mass_within_layers_mₑ": 14, "electron_density_of_states_mass_mₑ": 7.0, "effective_density_of_conduction_states_at_300_K_per_cm3": 4.7e+20, "distance_to_the_next_conduction_band_of_its_spin_eV": 3.45, "hole_mass_mₑ": 2.2, "hole_masses_by_direction_mₑ": {"along c": 0.78, "normal to the bc plane": 35, "along b": 39}, "hole_mass_within_layers_mₑ": 5.8, "hole_density_of_states_mass_mₑ": 9.7, "effective_density_of_valence_states_at_300_K_per_cm3": 7.6e+20, "distance_to_the_next_valence_band_of_its_spin_eV": 0.54}, "ground_state": {"method": "r²SCAN+rVV10", "program": "dft", "energy_above_hull_meV_per_atom": 56, "magnetic_order": "antiferromagnetic"}, "notes_on_the_results": {"notes": ["The gap of these bands, 0.45 eV, is well under HSE06's, 1.30, so their edges may be other states than the real ones, or have other shapes.", "The magnetic cell is twice as large as the crystal's primitive cell. That folds the bands, so the next band can be the same one, brought from another wavevector.", "The remaining notes are on the crystal's structure and ground state.", "Another structure of this formula, one from Alexandria in space group P-1, lies 5 meV per atom below the crystal.", "In r²SCAN+rVV10, a gap as narrow as this crystal's is often half the real one, or less."]}, "run_times": {"this_property": ["r²SCAN+rVV10 single point with band energies, 6 runs (22 atoms, 120 k-points, spin-polarised): from 18 s (bands at 1 k-point) to 3.0 min (bands at 320 k-points) on 16 vCPUs, summing to 11 min.", "BoltzTraP2, band interpolation and Boltzmann transport (22 atoms, 4 bands, 555 irreducible k-points): 5 s on 4 vCPUs (AMD EPYC).", "Together these used 2.9 vCPU-hours."]}}